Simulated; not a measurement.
{"formula": "ZnMn2O4", "space_group": "I4_1/amd", "property": "the optical frequencies, with the atoms that move in each", "method": {"name": "lattice dynamics at Γ, starting from the crystal as relaxed in r²SCAN+D4", "program": "our DFT code", "run_in": "r²SCAN+D4", "as_run": ["Our DFT code calculated the vibrations at Γ from displacements in r²SCAN+D4, for the relaxed crystal, in its magnetic order and averaged over that order's domains."], "in_general": "The harmonic frequencies at the zone centre of the primitive cell are calculated in the ground state's own method and magnetic order, for a metal or an insulator. They leave out the longitudinal shift, anharmonicity and the rest of the zone, so they can't show that a crystal is stable. Against 15 or more crystals' measurements, r²SCAN's and HSE06's highest frequency was typically 2 or 3% off, more if soft. Our DFT code gives the force constants, or VASP the forces on displaced atoms, from which our own scripts take them. The scripts impose the crystal's symmetry and the acoustic sum rule, and find the modes."}, "notes": ["Our DFT code calculated the vibrations at Γ from displacements in r²SCAN+D4, for the relaxed crystal, in its magnetic order and averaged over that order's domains."], "values": {"lowest_optical_vibration_at_Γ_in_cm⁻¹": 123, "highest_vibration_at_Γ_without_the_longitudinal_shift_in_cm⁻¹": 670}, "structure": {"origin_choice": 2, "cell": {"a": 5.705, "c": 9.436}, "sites": [["Zn", "4a", 0, 0.75, 0.125], ["Mn", "8d", 0, 0, 0.5], ["O", "16h", 0, 0.025, 0.2523]], "relaxed_in": "r²SCAN+D4", "starting_structure": "a measured one from the Crystallography Open Database"}, "notes_on_the_results": {"notes": ["Optical vibrations at Γ in cm⁻¹, each with the element that has the largest share of its kinetic energy: 123 (×2, 74% Mn), 154 (×2, 64% Mn), 162 (82% Zn), 165 (51% Zn), 166 (×2, 89% Zn), 180 (94% Mn), 224 (83% Mn), 228 (×2, 51% O), 261 (73% O), 272 (91% Mn), 278 (×2, 92% O), 294 (100% O), 338 (83% O), 345 (×2, 63% O), 375 (50% O), 377 (71% Mn), 400 (100% O), 410 (100% O), 439 (56% O), 476 (83% O), 485 (×2, 97% O), 496 (×2, 67% O), 522 (91% O), 585 (×2, 100% O), 603 (80% O), 609 (×2, 71% O), 631 (99% O), 657 (87% O), 670 (100% O). In a polar crystal these are the transverse frequencies.", "Each element's frequency in cm⁻¹, if one of its atoms moved in every primitive cell, all in step, with the other atoms held, as a root mean square over sites and directions: Zn 196, Mn 306 and O 460. The root mean square of all the frequencies at Γ, with the three acoustic ones as zero, is 392 cm⁻¹."]}, "run_times": {"this_calculation": ["Our DFT code, r²SCAN+D4 finite-difference Γ-point phonons with their ground state (14 atoms, 5×5×5 k-mesh, spin-polarised): 7.7 min on 16 vCPUs (Intel Xeon)."]}}